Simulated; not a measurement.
{"material": "amorphous SiO₂/largely crystalline HfO₂ with an oxide layer of 75% Ge and 25% Ti", "family": "dipole layers between amorphous silica and largely crystalline hafnia", "design": {"dopant": "Ge", "codopant": "Ti", "share": 25}, "added_cations_1e14_per_cm2": {"Ge": 5.44, "Ti": 1.81}, "method": "Learned potentials made this structure. NEP89 quenched the two films, and PET-MAD relaxed them, and then, with every mass set to 25 u, melted the middle of the stack at 5000 K, held it at 3200 K for 4.5 ps, cooled it to 1400 K in 9 ps and then to 100 K, and relaxed it. r²SCAN at 500 eV (PAW, Γ point, dipole correction) then relaxed it for up to 12 steps, towards 0.12 eV/Å. Atoms tagged 0 stayed where the potentials put them, and those tagged 2 moved as one body. The undoped stacks' and crystalline oxides' values were calculated beforehand in the DFT code, with the same PAW files. A threshold shift is the vacuum step of a blank, which is the same stack with a layer of HfO₂, less this stack's.", "check_against_measurements": "This method missed its check: for six elements, differences between mean shifts were 0.32 V off, where 0.25 was allowed and predicting no change gives 0.44. That supports a large change's direction, and not its size. The other quantities are unchecked. No measured shift was compared for Ge. Measured with Ti alone, in other stacks: about +0.25 V for 1 nm of its oxide (Maeng et al., Applied Physics Letters 96, 082905, 2010).", "limits": "There is no silicon channel, gate metal or fixed charge, and the layer was put at the interface by hand. The potentials have no explicit long-range electrostatics. PET-MAD's energies favour large dipoles more than r²SCAN's do, so it probably exaggerates differences between layers. The slab's free faces can set its gap. The melt's height is fixed by an assumed volume for each oxide, which the added thickness mostly repeats.", "note": "This is one small glass. Its step scatters from glass to glass by 0.6 to 1.2 V, depending on the layer, so only the mean of many is a prediction. A state's shares are as the DFT code divides it among the atoms, and another division would give other shares.", "zero_of_the_shifts": "The blank only adds HfO₂ to HfO₂, which should shift nothing, yet its vacuum step lies 0.26 ± 0.05 V from that of the stack with no layer, for an unknown cause. So the zero of these shifts is unsure by about that much, and those from the blank were mostly more negative than the measured ones. This layer's mean shift is negative from the blank and positive from the stack with no layer, so the calculation doesn't show which way it moves a threshold.", "threshold_shift_of_all_cells_V": {"mean": -0.03, "standard_error": 0.064, "cells": 124, "mean_from_the_stack_with_no_layer": 0.237}, "r2SCAN": {"vacuum_step_hafnia_less_silica_eV": -0.913, "slab_gap_eV": 3.484, "highest_filled_state_shares": {"O": 0.95, "Si": 0.0, "Hf": 0.05, "Ge": 0.0, "Ti": 0.0}, "lowest_empty_state_shares": {"O": 0.21, "Si": 0.0, "Hf": 0.03, "Ge": 0.01, "Ti": 0.75}, "threshold_shift_V": -0.053, "largest_force_left_eV_per_angstrom": 0.091, "dopants": {"Ge": {"effective_coordination_number": 4.25, "oxygen_bond_angstrom": 1.771, "share_of_its_oxygens_on_Si": 0.27, "share_of_its_oxygens_on_Hf": 0.64}, "Ti": {"effective_coordination_number": 4.28, "oxygen_bond_angstrom": 1.877, "share_of_its_oxygens_on_Si": 0.27, "share_of_its_oxygens_on_Hf": 0.73}}, "Si_O_Si_bridges": 40, "oxygens_on_one_Si": 16, "O_O_bonds": 0}, "HSE06_on_that_structure": {"vacuum_step_hafnia_less_silica_eV": -0.997, "slab_gap_eV": 4.823}, "structure_from_the_learned_potentials": {"cell_angstrom": [10.5, 10.5, 29.0], "elements": "O Si Si Si O O O Si O O O O O O O Si O O Si Si O O Si O O Si O O Si O Si O Si O Si O O O Si O O O O O Si Si O O O Si O O O O Si O O Si O O O O O Si O Si O Si Si Si O O O O Hf O O O Hf Hf O Hf O Hf Hf O O Hf O O O O Hf O O O O Hf Hf O O O Hf O O Hf O O O O Hf O Hf Hf O O Hf Hf Hf O O O O O O O O O Hf O O Hf Hf Hf Hf O O O O Hf O O O O O Ge O O Ti O Ge O Ge O O O O O Ge O O Ti O O O Ge O Ge", "tags": "000101011001010100111011011100010111100000010000100101010111101011000101121212111112222212121112122222221121222112121211212212111121221211222111111111111111111111111111", "positions_angstrom": [[7.743, 0.365, 5.595], [9.655, 6.299, 8.214], [7.18, 1.645, 6.47], [5.49, 9.272, 14.141], [1.966, 5.513, 5.797], [2.746, 4.072, 9.713], [10.245, 7.582, 7.429], [1.762, 9.117, 10.275], [0.498, 10.123, 10.538], [6.762, 8.245, 5.4], [7.498, 1.3, 8.048], [9.452, 1.728, 10.319], [8.402, 5.485, 7.563], [8.294, 1.965, 15.371], [0.429, 5.288, 8.135], [7.596, 9.921, 11.83], [3.124, 0.401, 6.821], [3.268, 7.054, 7.559], [0.203, 6.499, 10.836], [1.818, 3.733, 11.01], [9.637, 7.02, 14.641], [9.973, 4.476, 5.843], [2.522, 9.594, 13.087], [6.158, 3.096, 13.418], [5.882, 6.712, 7.388], [5.253, 3.42, 14.698], [3.81, 2.631, 14.506], [7.229, 9.999, 10.188], [1.796, 0.036, 7.691], [5.55, 1.588, 6.27], [4.544, 6.226, 8.146], [1.36, 7.543, 10.409], [3.195, 3.532, 8.238], [9.464, 6.598, 9.779], [8.662, 2.246, 11.653], [7.972, 0.933, 12.303], [6.354, 9.348, 12.737], [1.057, 1.199, 8.586], [6.973, 10.341, 8.597], [4.412, 6.795, 5.261], [4.245, 4.676, 7.763], [9.366, 8.758, 5.409], [4.045, 2.17, 8.346], [3.911, 0.654, 18.989], [7.913, 9.271, 5.99], [8.308, 4.665, 6.166], [7.144, 5.593, 5.362], [2.264, 9.379, 8.737], [2.75, 3.785, 12.291], [2.872, 6.86, 5.981], [5.365, 10.351, 8.239], [4.473, 6.651, 9.736], [7.734, 9.245, 7.638], [2.794, 9.538, 11.461], [6.051, 6.814, 5.776], [1.323, 2.212, 10.939], [7.751, 3.126, 6.14], [2.56, 0.732, 18.017], [8.878, 8.971, 12.135], [3.915, 9.152, 13.749], [1.194, 8.709, 13.368], [1.903, 3.441, 7.226], [5.342, 4.64, 11.165], [0.908, 4.65, 6.703], [0.675, 4.93, 11.018], [2.618, 1.577, 14.97], [0.64, 10.018, 6.72], [0.274, 8.526, 6.229], [4.538, 0.976, 7.388], [0.435, 1.179, 10.08], [1.712, 7.989, 5.591], [5.843, 0.135, 14.986], [7.932, 10.295, 16.894], [2.188, 5.822, 21.918], [5.252, 2.33, 19.474], [10.161, 2.326, 21.711], [5.812, 7.496, 20.088], [2.189, 9.322, 21.921], [2.091, 4.208, 17.998], [1.859, 7.768, 18.065], [0.034, 0.886, 16.51], [4.668, 5.664, 19.577], [10.22, 8.699, 17.437], [3.654, 9.321, 23.318], [6.319, 0.578, 22.216], [7.434, 2.329, 21.919], [4.906, 5.827, 21.734], [6.319, 7.576, 22.216], [9.468, 3.16, 12.762], [4.949, 0.575, 23.691], [0.942, 5.264, 13.994], [7.765, 4.078, 23.735], [10.257, 9.54, 19.534], [5.975, 9.354, 18.263], [0.025, 3.486, 17.593], [7.431, 9.328, 21.921], [1.708, 9.859, 18.22], [3.654, 2.32, 23.318], [8.911, 2.326, 23.299], [10.203, 7.576, 23.666], [7.763, 0.579, 23.734], [10.16, 5.825, 21.711], [3.653, 5.821, 23.316], [4.906, 9.326, 21.735], [0.659, 7.686, 19.906], [10.359, 2.411, 19.491], [2.506, 7.57, 23.734], [6.235, 0.516, 20.158], [2.506, 4.071, 23.734], [4.95, 7.572, 23.691], [1.074, 0.571, 22.199], [10.094, 6.819, 12.292], [10.083, 2.714, 15.841], [1.074, 4.071, 22.196], [3.461, 8.36, 19.26], [2.506, 0.571, 23.739], [2.651, 4.554, 14.129], [8.911, 5.825, 23.299], [9.55, 5.117, 13.405], [1.076, 4.146, 19.998], [10.205, 4.073, 23.667], [9.006, 3.867, 19.753], [10.202, 0.576, 23.667], [4.95, 4.075, 23.692], [8.313, 6.545, 19.534], [4.907, 2.328, 21.735], [0.779, 0.62, 20.198], [1.837, 2.125, 18.415], [9.933, 5.554, 19.632], [0.29, 6.116, 17.575], [2.189, 2.32, 21.92], [7.146, 7.57, 18.417], [1.074, 7.572, 22.196], [8.91, 9.326, 23.299], [4.538, 6.579, 16.016], [7.433, 5.826, 21.919], [9.29, 4.661, 15.444], [8.247, 9.116, 19.298], [7.764, 7.576, 23.733], [6.319, 4.077, 22.217], [10.159, 9.326, 21.711], [2.833, 4.862, 16.258], [5.996, 4.132, 20.087], [9.033, 0.902, 19.101], [9.412, 9.638, 14.638], [9.945, 8.406, 13.452], [5.643, 7.932, 15.083], [6.552, 1.611, 18.017], [4.798, 9.346, 19.697], [4.79, 4.999, 14.638], [7.419, 0.136, 18.705], [5.857, 2.918, 16.065], [6.69, 4.199, 12.164], [1.448, 2.742, 14.971], [2.962, 7.628, 16.439], [2.969, 0.919, 16.411], [8.016, 6.806, 16.81], [7.538, 3.224, 11.011], [4.183, 5.882, 11.26], [2.757, 5.976, 18.851], [7.629, 5.464, 12.838], [6.819, 1.295, 16.041], [3.346, 6.344, 12.626], [5.443, 6.307, 17.788], [3.94, 3.716, 18.771], [9.603, 9.932, 16.326], [2.277, 0.567, 13.769], [9.535, 6.257, 16.256]]}, "structure_after_r2SCAN": {"cell_angstrom": [10.5, 10.5, 29.0], "elements": "O Si Si Si O O O Si O O O O O O O Si O O Si Si O O Si O O Si O O Si O Si O Si O Si O O O Si O O O O O Si Si O O O Si O O O O Si O O Si O O O O O Si O Si O Si Si Si O O O O Hf O O O Hf Hf O Hf O Hf Hf O O Hf O O O O Hf O O O O Hf Hf O O O Hf O O Hf O O O O Hf O Hf Hf O O Hf Hf Hf O O O O O O O O O Hf O O Hf Hf Hf Hf O O O O Hf O O O O O Ge O O Ti O Ge O Ge O O O O O Ge O O Ti O O O Ge O Ge", "tags": "000101011001010100111011011100010111100000010000100101010111101011000101121212111112222212121112122222221121222112121211212212111121221211222111111111111111111111111111", "positions_angstrom": [[7.743, 0.365, 5.595], [9.655, 6.299, 8.214], [7.18, 1.645, 6.47], [5.531, 9.23, 14.043], [1.966, 5.513, 5.797], [2.697, 4.086, 9.666], [10.245, 7.582, 7.429], [1.806, 9.066, 10.254], [0.57, 10.09, 10.565], [6.762, 8.245, 5.4], [7.498, 1.3, 8.048], [9.485, 1.648, 10.316], [8.402, 5.485, 7.563], [8.319, 1.946, 15.18], [0.429, 5.288, 8.135], [7.618, 9.885, 11.774], [3.124, 0.401, 6.821], [3.268, 7.054, 7.559], [0.233, 6.474, 10.77], [1.812, 3.716, 10.969], [9.65, 7.012, 14.498], [9.973, 4.476, 5.843], [2.58, 9.525, 13.006], [6.231, 3.062, 13.268], [5.882, 6.712, 7.388], [5.3, 3.4, 14.522], [3.879, 2.59, 14.316], [7.234, 9.993, 10.158], [1.796, 0.036, 7.691], [5.55, 1.588, 6.27], [4.544, 6.226, 8.146], [1.399, 7.489, 10.324], [3.195, 3.532, 8.238], [9.459, 6.59, 9.769], [8.68, 2.188, 11.626], [7.974, 0.889, 12.28], [6.368, 9.282, 12.635], [1.057, 1.199, 8.586], [6.973, 10.341, 8.597], [4.412, 6.795, 5.261], [4.245, 4.676, 7.763], [9.366, 8.758, 5.409], [4.045, 2.17, 8.346], [3.932, 0.625, 18.776], [7.913, 9.271, 5.99], [8.308, 4.665, 6.166], [7.144, 5.593, 5.362], [2.264, 9.379, 8.737], [2.827, 3.829, 12.175], [2.872, 6.86, 5.981], [5.365, 10.351, 8.239], [4.461, 6.646, 9.728], [7.734, 9.245, 7.638], [2.887, 9.434, 11.395], [6.051, 6.814, 5.776], [1.349, 2.187, 10.948], [7.751, 3.126, 6.14], [2.589, 0.696, 17.796], [8.905, 8.935, 12.004], [3.949, 9.088, 13.706], [1.237, 8.676, 13.288], [1.903, 3.441, 7.226], [5.347, 4.605, 11.055], [0.908, 4.65, 6.703], [0.63, 4.884, 10.999], [2.691, 1.543, 14.775], [0.64, 10.018, 6.72], [0.274, 8.526, 6.229], [4.538, 0.976, 7.388], [0.476, 1.137, 10.093], [1.712, 7.989, 5.591], [5.857, 0.12, 14.834], [7.957, 10.28, 16.678], [2.206, 5.806, 21.665], [5.275, 2.321, 19.242], [10.179, 2.311, 21.459], [5.822, 7.48, 19.847], [2.207, 9.306, 21.668], [2.109, 4.172, 17.81], [1.884, 7.744, 17.821], [0.071, 0.879, 16.269], [4.675, 5.639, 19.35], [10.228, 8.66, 17.205], [3.672, 9.305, 23.066], [6.337, 0.562, 21.964], [7.452, 2.313, 21.666], [4.924, 5.811, 21.482], [6.337, 7.56, 21.964], [9.484, 3.104, 12.733], [4.967, 0.559, 23.438], [0.948, 5.2, 13.905], [7.783, 4.062, 23.482], [10.27, 9.506, 19.304], [5.985, 9.337, 18.017], [0.069, 3.45, 17.328], [7.449, 9.312, 21.669], [1.729, 9.83, 17.964], [3.672, 2.305, 23.066], [8.929, 2.31, 23.046], [10.222, 7.56, 23.413], [7.781, 0.563, 23.481], [10.178, 5.809, 21.459], [3.671, 5.805, 23.064], [4.924, 9.311, 21.482], [0.689, 7.665, 19.666], [10.37, 2.378, 19.232], [2.524, 7.555, 23.482], [6.263, 0.498, 19.916], [2.524, 4.055, 23.482], [4.968, 7.557, 23.439], [1.093, 0.555, 21.947], [10.16, 6.827, 12.218], [10.118, 2.694, 15.581], [1.092, 4.055, 21.944], [3.474, 8.351, 19.014], [2.524, 0.555, 23.487], [2.666, 4.523, 14.042], [8.929, 5.809, 23.046], [9.568, 5.111, 13.259], [1.093, 4.128, 19.749], [10.223, 4.057, 23.414], [9.033, 3.848, 19.473], [10.22, 0.56, 23.414], [4.968, 4.059, 23.44], [8.341, 6.564, 19.319], [4.925, 2.312, 21.483], [0.799, 0.591, 19.943], [1.86, 2.085, 18.177], [9.936, 5.547, 19.395], [0.305, 6.084, 17.366], [2.207, 2.304, 21.668], [7.156, 7.553, 18.192], [1.092, 7.556, 21.944], [8.928, 9.31, 23.046], [4.589, 6.538, 15.823], [7.451, 5.811, 21.667], [9.261, 4.642, 15.263], [8.262, 9.099, 19.072], [7.782, 7.56, 23.481], [6.337, 4.061, 21.965], [10.178, 9.31, 21.459], [2.915, 4.855, 16.094], [6.019, 4.113, 19.838], [9.049, 0.881, 18.862], [9.428, 9.643, 14.444], [9.982, 8.389, 13.323], [5.742, 7.896, 14.961], [6.58, 1.592, 17.797], [4.814, 9.327, 19.456], [4.846, 4.973, 14.437], [7.436, 0.111, 18.475], [5.891, 2.927, 15.902], [6.725, 4.17, 12.01], [1.523, 2.705, 14.781], [3.005, 7.58, 16.216], [3.04, 0.878, 16.206], [7.992, 6.749, 16.598], [7.593, 3.16, 10.907], [4.194, 5.848, 11.246], [2.773, 5.958, 18.632], [7.671, 5.458, 12.627], [6.845, 1.294, 15.856], [3.366, 6.38, 12.593], [5.472, 6.266, 17.584], [3.944, 3.691, 18.578], [9.63, 9.931, 16.128], [2.338, 0.538, 13.58], [9.528, 6.23, 16.084]]}, "run_times": ["melt and quench of 2 cells with the learned potential PET-MAD, 64 runs (168 atoms): 2,478 to 6,967 s each on 4 vCPUs (AMD EPYC, Intel Xeon).", "r²SCAN relaxation, 127 runs (168 atoms): 91 to 1,007 s each on 16 vCPUs (AMD EPYC, Intel Xeon).", "HSE06 single point, 4 runs (168 atoms): 656 to 1,028 s each on 16 vCPUs (AMD EPYC, Intel Xeon)."]}